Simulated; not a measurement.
{"formula": "KInSe2", "space_group": "C2/c", "property": "relaxed structure and ground state", "method": {"name": "r²SCAN", "program": "VASP 6.6.1", "in_general": "The crystal is relaxed with density functional theory in VASP, a plane-wave PAW code, using r²SCAN, a meta-GGA functional, with spin. DFT starts from a learned potential's guess (PET-MAD or PET-OMat) where that lies near the starting structure, and from the starting structure too where the guess goes far. A few collinear magnetic orders are tried wherever a moment survives, and the relaxation keeps the starting symmetry unless such an order lowers it. All this is at 0 K, for perfectly ordered crystals, without zero-point energy, spin–orbit coupling, a Hubbard U or long-range dispersion forces. VASP gives the energies, forces and stresses, and our own optimiser moves the atoms and the cell, with the stress corrected for the finite cutoff."}, "structure": {"cell": {"a": 11.543, "b": 11.546, "c": 15.713, "beta": 100.56}, "sites": [["K", "8f", 0.0328, 0.186, 0.385], ["K", "8f", 0.2178, 0.4378, 0.1207], ["In", "8f", 0.1004, 0.1887, 0.6553], ["In", "8f", 0.1477, 0.4369, 0.8442], ["Se", "4e", 0, 0.4245, 0.25], ["Se", "4e", 0, 0.9493, 0.25], ["Se", "8f", 0.0495, 0.3134, 0.948], ["Se", "8f", 0.1998, 0.0613, 0.5533], ["Se", "8f", 0.2376, 0.1874, 0.2503]], "relaxed_in": "r²SCAN", "starting_structure": "a measured one from the Crystallography Open Database", "before_relaxation": {"space_group": "C2/c", "cell": {"a": 11.414, "b": 11.41, "c": 15.586, "beta": 100.6}, "sites": [["K", "8f", 0.0329, 0.1867, 0.3866], ["K", "8f", 0.2174, 0.4385, 0.1175], ["In", "8f", 0.1005, 0.1884, 0.656], ["In", "8f", 0.1477, 0.4368, 0.8438], ["Se", "4e", 0, 0.425, 0.25], ["Se", "4e", 0, 0.9499, 0.25], ["Se", "8f", 0.0493, 0.3126, 0.9466], ["Se", "8f", 0.2007, 0.0619, 0.5547], ["Se", "8f", 0.2372, 0.1881, 0.2497]]}}, "values": {"volume_Å3_per_atom": 32.17, "density_g_per_cm3": 4.02, "formation_energy_eV_per_atom": -1.114, "cohesive_energy_eV_per_atom": 3.19, "band_gap_eV": 2.05, "least_direct_gap_eV": 2.05, "magnetic_order": "none"}, "measured": ["Measured at an unlisted temperature: a = 11.414 Å, b = 11.410 Å, c = 15.586 Å and β = 100.60° (Hua Hsueh Hsueh Pao 58, 1005, 2000; COD 1526917). The relaxed volume is 3.2% larger. In the measured cell, the relaxed fractional coordinates put every atom within 0.05 Å of its measured place."], "notes_on_the_results": {"notes": ["Relaxed KInSe₂: space group C2/c, 32 atoms in the primitive cell, 32.17 Å³ per atom, 4.02 g/cm³", "Neighbours: K1 has 6 Se (2 at 3.30, 2 at 3.44 and 2 at 3.45 Å) [distorted KSe₆ trigonal prism]. K2 has 6 Se at 3.36 to 3.52 Å [distorted KSe₆ trigonal prism; 2 more Se at 4.21 to 4.23 Å]. In1 and In2 have 4 Se at 2.58 to 2.60 Å [InSe₄ tetrahedron, angles 104 to 113°]. Se1, Se2 and Se5 have 2 In at 2.59 to 2.60 Å (104° apart) and 4 K at 3.44 to 3.52 Å. Se3 and Se4 have 2 In at 2.58 to 2.59 Å (103 to 105° apart) and 2 K at 3.30 to 3.37 Å.", "Formation energy: −1.114 eV per atom, from bcc K (space group Im-3m), tetragonal In (space group I4/mmm) and trigonal Se (space group P3_121).", "Magnetism: no moments survive from a start with parallel spins.", "Band gap (r²SCAN): 2.05 eV, direct, at Γ. The valence bands are as high at a point near k = (0.17, 0.16, 0.04), to within 0.01 eV. Here k is in the reciprocal axes of the conventional cell."]}, "run_times": {"this_calculation": ["The learned potential PET-MAD, first guess at the structure, which DFT may not use (32 atoms): 15 s on 4 vCPUs (AMD EPYC).", "VASP, r²SCAN single point, 2 runs (32 atoms): 7.6 min (9 k-points, spin-polarised, light settings) and 12 min (24 k-points) on 16 vCPUs (AMD EPYC).", "The learned potential PET-OMat, finite-difference Hessian to precondition DFT's relaxation (32 atoms): 13 s on 4 vCPUs (AMD EPYC).", "VASP, r²SCAN relaxation (32 atoms, 9 k-points, 3 steps): 16 min on 16 vCPUs (AMD EPYC).", "VASP, r²SCAN single point with band energies (32 atoms, 12 k-points, bands at 71 k-points): 63 min on 16 vCPUs (AMD EPYC).", "Together these used 27 vCPU-hours."]}}